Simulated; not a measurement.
{"formula": "Cs3Np2OCl10", "space_group": "I4/mmm", "property": "relaxed structure and formation energy", "method": {"name": "r²SCAN+rVV10", "program": "dft", "known_error": "On compounds of Pa to Cm in our tests, with or without rVV10, it missed over 50 measured formation enthalpies by 0.07 to 0.08 eV per atom and 147 volumes by 2.2% on average."}, "notes": ["A learned potential took the relaxation's first steps, and DFT finished it. No distortion of lower symmetry was looked for, except any that an order of spins or orbitals brings, so the crystal may be unstable against one.", "The values with spin–orbit coupling rest on a further run, with no atom moved and the spins started along c. All the others leave it out. With Pa to Cm we haven't tested the coupling's effect on the formation energy against measurement, and it can differ much between functionals and between programs.", "The hull is built from a list of measured and predicted phases of these elements, in the same method. Most of those were relaxed by a learned potential and then loosely by DFT, which in a few left the potential's cell as it was.", "In our tests the cohesive energies of Th to Cm missed by up to 1 eV per atom.", "A label such as Cs1 counts that element's sites, in the structure's order.", "The formation energy is relative to bcc Cs, α-Np, O₂ molecules and Cl₂ molecules.", "Our list of phases has no other structure of this formula, so none was compared.", "A partly filled 5f shell has several states in r²SCAN, and a calculation can end in one that is up to 0.1 eV per atom above the lowest, with another gap and another ranking of the magnetic orders.", "The moments on neptunium are the spins alone, without the orbital moment, which opposes the spin and is usually as large or larger. The real moments on neptunium, and their order, may be quite different, or they may vanish.", "Neptunium has no stable isotope, so this crystal is radioactive.", "Its gap is called direct or indirect in the zone of the magnetic cell, which is twice as large as the crystal's primitive cell and folds its bands. r²SCAN puts the filled 5f levels of neptunium too high and the empty ones too low, so the real gap may be much wider than r²SCAN's, as it was by 1.5 to 2 eV in our tests of three dioxides.", "r²SCAN+rVV10 can choose the wrong magnetic order, or give one to a crystal that really has none."], "caution": "Some of these results are doubtful; see the notes after them.", "structure": {"cell": {"a": 7.593, "c": 18.381}, "sites": [["Cs", "2a", 0, 0, 0], ["Cs", "4d", 0, 0.5, 0.25], ["Np", "4e", 0, 0, 0.3893], ["O", "2b", 0, 0, 0.5], ["Cl", "4e", 0, 0, 0.2489], ["Cl", "16m", 0.2413, 0.2413, 0.3835]], "relaxed_in": "r²SCAN+rVV10", "before_relaxation": {"source": "a guess, made by putting other elements into another crystal's structure, and relaxing or resizing it with learned potentials", "space_group": "I4/mmm", "cell": {"a": 7.749, "c": 18.305}, "sites": [["Cs", "2a", 0, 0, 0], ["Cs", "4d", 0, 0.5, 0.25], ["Np", "4e", 0, 0, 0.389], ["O", "2b", 0, 0, 0.5], ["Cl", "4e", 0, 0, 0.2485], ["Cl", "16m", 0.237, 0.237, 0.3837]]}}, "values": {"formation_energy_eV_per_atom": -2.369, "energy_above_hull_meV_per_atom": 33, "cohesive_energy_eV_per_atom": 4.13, "band_gap_eV": 0.42, "gap_is_direct": true, "least_direct_gap_eV": 0.42, "density_g_per_cm3": 3.9, "volume_Å3_per_atom": 33.12, "magnetic_order": "antiferromagnetic", "kind_of_order_is_decided_in_this_method": true, "net_moment_μB_per_formula_unit": 0.0, "formation_energy_with_spin_orbit_eV_per_atom": -2.38, "band_gap_with_spin_orbit_eV": 0.38, "dimensions_of_bonding": 3, "is_polar": false, "nearest_neighbours_Å": {"Np–O": 2.04, "Np–Cl": 2.58, "Cs–Cl": 3.51}, "neighbours": {"Cs1": "8 Cl at 3.51 Å [CsCl₈ cube]", "Cs2": "12 Cl (8 at 3.64 and 4 at 3.80 Å) [CsCl₁₂ cuboctahedron]", "Np": "1 O at 2.04 Å and 5 Cl (1 at 2.58 and 4 at 2.59 Å) [NpOCl₅ octahedron]", "O": "2 Np at 2.04 Å (180° apart)", "Cl1": "1 Np at 2.58 Å and 4 Cs at 3.80 Å", "Cl2": "1 Np at 2.59 Å and 3 Cs (1 at 3.51 and 2 at 3.64 Å)"}, "lowest_mixture_of_other_formulas": [{"formula": "Cs2NpCl6", "space_group": "P-3m1", "share_of_atoms": 0.844, "formation_energy_eV_per_atom": -2.399, "structure_is_by_analogy": true}, {"formula": "NpO2Cl2", "space_group": "Pnma", "share_of_atoms": 0.156, "formation_energy_eV_per_atom": -2.423, "structure_is_by_analogy": true}], "energy_above_that_mixture_meV_per_atom": 33}, "notes_on_the_results": {"notes": ["Through its 1 O and 5 Cl, Np shares a corner with 1 Np (Np–O–Np 180°). That count leaves out Cs.", "The relaxed crystal is itself among the listed phases, one built by analogy with a form of Cs₃Re₂OCl₁₀.", "A distortion to a lower symmetry strains the crystal by up to 0.5% and shifts atoms by up to 0.05 Å, which is averaged out in the structure that is given.", "Spin–orbit coupling changes the gap by at most a third, and on average narrows the direct gaps by under a third of the least one, so the bands are taken not to be inverted by it. Its band edges weren't searched for again with spin–orbit coupling, so its gap with that may be too wide."]}, "run_times": {"relaxation_and_ground_state": ["The learned potential PET-OMat, first guess at the structure, which DFT may not use (16 atoms): 12 s on 4 vCPUs (AMD EPYC).", "r²SCAN+rVV10 single point, 4 runs (16 atoms): from 38 s (32 k-points, light settings) to 2.0 min (16 k-points, spin-polarised) on 4 vCPUs (Intel Xeon), summing to 5.7 min.", "r²SCAN+rVV10 single point, 19 runs (spin-polarised): from 17 s (16 atoms, 4×4×4 k-mesh, light settings) to 7.5 min (64 atoms, 8 k-points, light settings) on 16 vCPUs, summing to 28 min.", "r²SCAN+rVV10 single point (32 atoms, 40 k-points, spin-polarised): 12 min on 32 vCPUs (Intel Xeon).", "r²SCAN+rVV10 relaxation, 3 runs (16 atoms, spin-polarised): from 59 s (32 k-points, 5 steps) to 3.0 min (75 k-points, 8 steps) on 16 vCPUs, summing to 5.9 min.", "r²SCAN+rVV10 relaxation (32 atoms, 24 k-points, spin-polarised, 6 steps): 36 min on 32 vCPUs (Intel Xeon).", "r²SCAN+rVV10 relaxation, with its SCF unconverged (32 atoms, 24 k-points, spin-polarised): 6.3 min on 16 vCPUs (AMD EPYC).", "r²SCAN+rVV10 single point with band energies, 2 runs (32 atoms, 40 k-points, spin-polarised): 10 min (bands at 64 k-points) and 13 min (bands at 111 k-points) on 32 vCPUs (Intel Xeon).", "r²SCAN+rVV10 single point with band energies (32 atoms, 16 k-points, bands at 13 k-points, spin-polarised): 7.7 min on 16 vCPUs (AMD EPYC).", "r²SCAN+rVV10+SOC single point with band energies (32 atoms, 16 k-points, bands at 13 k-points): 41 min on 16 vCPUs (Intel Xeon).", "Together these used 61 vCPU-hours."]}}